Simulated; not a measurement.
{"formula": "In2CrVO6", "space_group": "R3", "property": "magnetic ordering temperature, exchange couplings and magnons", "method": {"name": "r²SCAN+U (U = 1 eV on Cr and 1 eV on V) fit to collinear orders' energies, with a classical Monte Carlo", "program": "The DFT code and UppASD 6.0.2", "known_error": "On oxides and fluorides with a U it was mostly too low, and came within a quarter of the measured ordering temperature for 7 of 9 in our first test but only 1 of 11 in a second, where it gave 0.1 to 2 times the measured one, and it was far too high for a ferromagnetic iodide."}, "notes": ["These values belong to the calculated collinear order, which may well not be the real one, and another order would have others.", "The couplings are from the energies of collinear orders, with the relaxed crystal held. 17 runs were made, in cells of up to 20 atoms. The k-meshes have 48 to 98 points.", "The Curie–Weiss temperature is much rougher than an ordering temperature, and can have the wrong sign where couplings compete.", "A coupling's neighbours are the number of such pairs that an atom of its first site has, on average.", "With a U the couplings and magnons may still be too strong. Classical spins order too low, which can hide that in the temperature.", "The remaining notes are on the crystal's structure and ground state.", "In our tests on oxides, the gap in r²SCAN with a U missed measured ones by 0.5 eV on average, and was about as often too wide as too narrow.", "r²SCAN+U can choose the wrong magnetic order, or give one to a crystal that really has none."], "caution": "The crystal's structure or ground state is in some doubt; see the notes after the results.", "structure": {"cell": {"a": 5.28, "c": 13.884}, "sites": [["In", "3a", 0, 0, 0], ["In", "3a", 0, 0, 0.499], ["Cr", "3a", 0, 0, 0.7122], ["V", "3a", 0, 0, 0.2145], ["O", "9b", 0.0534, 0.7042, 0.7842], ["O", "9b", 0.0547, 0.3533, 0.2852]], "relaxed_in": "r²SCAN+U (U = 1 eV on Cr and 1 eV on V)", "starting_structure": "a calculated one from the Alexandria database"}, "values": {"curie_temperature_K": 17, "mean_field_temperature_K": 39, "curie_weiss_temperature_K": 33, "model_keeps_the_order": true, "magnon_bandwidth_meV": 20, "spin_wave_stiffness_meV_Å2": 8.1, "exchange_stiffness_pJ_per_m": 0.14, "mean_spins_with_what_they_induce_μB": {"Cr": 3.0, "V": 2.0}, "chief_couplings": [{"pair": "Cr–V", "distance_Å": 3.81, "neighbours": 3, "J_meV": -0.04}, {"pair": "Cr–V", "distance_Å": 3.85, "neighbours": 3, "J_meV": 3.78}, {"pair": "Cr–V", "distance_Å": 6.51, "neighbours": 3, "J_meV": -0.06}, {"pair": "Cr–V", "distance_Å": 6.53, "neighbours": 3, "J_meV": -0.01}, {"pair": "Cr–Cr", "distance_Å": 5.28, "neighbours": 6, "J_meV": -0.51}, {"pair": "Cr–Cr", "distance_Å": 5.54, "neighbours": 6, "J_meV": 0.03}, {"pair": "Cr–Cr", "distance_Å": 7.65, "neighbours": 6, "J_meV": 0.04}, {"pair": "V–V", "distance_Å": 5.28, "neighbours": 6, "J_meV": -0.07}, {"pair": "V–V", "distance_Å": 5.54, "neighbours": 6, "J_meV": 0.03}, {"pair": "V–V", "distance_Å": 7.65, "neighbours": 6, "J_meV": 0.12}]}, "ground_state": {"method": "r²SCAN+U", "program": "dft", "energy_above_hull_meV_per_atom": 46, "magnetic_order": "ferromagnetic", "kind_of_order_is_decided_in_this_method": false}, "notes_on_the_results": {"notes": ["They are fitted to E = −Σ J e·e over pairs of unit vectors, so a positive J favours parallel spins. There are 10 couplings, out to 7.7 Å, which take in those of longer bonds. The fit has no separate term for 2 bonds within that reach. The fit misses the energies by 0.01 meV per spin, where those energies span 12 meV per spin.", "All of one atom's couplings add up to: Cr +8.36, V +11.5 meV.", "In the model this order is stable against every small turn, so no spiral, canting or other order lies lower.", "The magnons are from linear spin-wave theory without anisotropy. Their stiffness is the geometric mean of three principal values that run from 2.9 to 14 meV Å².", "With the same couplings, quantum spins that all had one S would have mean-field and Curie–Weiss temperatures (S + 1)/S times as large as these classical ones. But the model's moments differ in size, and if the real spins do too, no such factor holds.", "The remaining notes are on the crystal's structure and ground state.", "The magnetic order is undecided, since the lowest states are too close to rank with confidence.", "The gap depends on the order: in r²SCAN+U and on the same k-points, another state, with opposed spins and no net moment, has a gap that is 0.05 eV wider."]}, "run_times": {"this_property": ["r²SCAN+U single point, 7 runs (spin-polarised): from 18 s (10 atoms, 98 k-points) to 30 s (20 atoms, 49 k-points) on 4 vCPUs (AMD EPYC), summing to 2.7 min.", "r²SCAN+U single point, 10 runs (20 atoms, 48 k-points, spin-polarised): 16 to 30 s each on 16 vCPUs (AMD EPYC), summing to 3.5 min.", "UppASD, classical Heisenberg Monte Carlo temperature scan with the model's ground state and spin waves (2 spins and 30 couplings per cell, supercells of some thousands of spins): 25 s on 16 vCPUs (AMD EPYC).", "Together these used 74 vCPU-minutes."]}}